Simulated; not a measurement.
{"formula": "Cs5AsS4Br2", "space_group": "Amm2", "property": "effective masses", "method": {"name": "r²SCAN+rVV10 without spin–orbit coupling or phonons, as the bare bands' conductivity masses, averaged over each edge's carriers at 300 K", "program": "The DFT code and BoltzTraP2 26.3.1", "known_error": "We have no test on bands as narrow as its holes', whose masses depend strongly on the functional, and whose real carriers often hop as small polarons, while in our tests the electrons' masses of 12 semiconductors were 8% off HSE06's."}, "notes": ["A carrier's mass is the harmonic mean over directions.", "The distance to the next band is the least at one k-point, among the states within 0.1 eV of the edge.", "Values are capped at 50 mₑ. A heavier mass is only rough, and the interpolation's noise can make it far too light.", "Coordinates of k are in the reciprocal axes of the conventional cell.", "The remaining notes are on the crystal's structure and ground state.", "The gap in r²SCAN+rVV10 is typically 20 to 30% too narrow, by our tests."], "structure": {"cell": {"a": 10.406, "b": 11.367, "c": 8.25}, "sites": [["Cs", "2a", 0, 0, 0], ["Cs", "8f", 0.2721, 0.1859, 0.4753], ["As", "2b", 0.5, 0, 0.9475], ["S", "4c", 0.3284, 0, 0.0994], ["S", "4e", 0.5, 0.1523, 0.7882], ["Br", "4d", 0, 0.2363, 0.7284]], "relaxed_in": "r²SCAN+rVV10", "starting_structure": "a calculated one from the Alexandria database"}, "values": {"electron_mass_mₑ": 1.6, "electron_masses_by_direction_mₑ": {"along b": 1.1, "along c": 1.1, "along a": "over 50"}, "electron_density_of_states_mass_mₑ": 2.1, "effective_density_of_conduction_states_at_300_K_per_cm3": 7.8e+19, "conduction_bottom_at": "zone-boundary point k = (0, 1, 0)", "distance_to_the_next_conduction_band_eV": 1.56, "hole_mass_mₑ": 3.7, "hole_masses_by_direction_mₑ": {"along a": 1.3, "along c": "over 50", "along b": "over 50"}, "hole_density_of_states_mass_mₑ": 9.9, "effective_density_of_valence_states_at_300_K_per_cm3": 7.8e+20, "valence_top_at": "zone-boundary point k = (0, 0.5, 0.5)", "distance_to_the_next_valence_band_eV": 0.0}, "ground_state": {"method": "r²SCAN+rVV10", "program": "dft", "energy_above_hull_meV_per_atom": 86, "magnetic_order": "none"}, "notes_on_the_results": {"notes": ["Electrons, whose edge lies at the zone-boundary point k = (0, 1, 0): 1.08 mₑ along b, 1.13 along c and 50 along a, with a harmonic mean of 1.64. Their density-of-states mass, with all bands and valleys, is 2.13 mₑ. At the edge's own wavevector, the next band lies 1.98 eV higher. Among the states within 0.1 eV of the edge, that vertical distance falls to about 1.56 eV.", "Holes, whose edge lies at the zone-boundary point k = (0, 0.5, 0.5): 1.29 mₑ along a, 51 along c and 79 along b, with a harmonic mean of 3.71. Their density-of-states mass, with all bands and valleys, is 9.92 mₑ. At the edge's own wavevector, the next band lies 0.12 eV lower. Among the states within 0.1 eV of the edge, that vertical distance falls to zero."]}, "run_times": {"this_property": ["r²SCAN+rVV10 single point with band energies, 5 runs (12 atoms, 24 k-points): from 13 s (bands at 27 k-points) to 66 s (bands at 320 k-points) on 16 vCPUs (Intel Xeon), summing to 3.5 min.", "BoltzTraP2, band interpolation and Boltzmann transport (12 atoms, 5 bands, 396 irreducible k-points): 3 s on 4 vCPUs (Intel Xeon).", "Together these used 57 vCPU-minutes."]}}